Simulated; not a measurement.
{"formula": "PrPd2Ga", "space_group": "Pnma", "property": "optical response and colour of a metal", "method": {"name": "r²SCAN", "program": "our DFT code", "known_error": "In our tests on 21 metals, its reflectance near 633 nm missed the measured one by 4 percentage points in the median, but by 19 to 28 in copper, TiN and AuAl₂, and in an earlier test by 38 in VN."}, "notes": ["The spectrum is that of independent particles, without local fields or spin–orbit coupling. The free electrons' damping isn't calculated, but taken as 0.1 eV. The transitions between bands are smeared by 0.1 eV, and their lifetimes, which would smooth peaks and dips, are left out.", "A reflectance is a flat surface's at normal incidence, and the colour is that of its mirror reflection in daylight. They and ε are means over polarisations. The film is free-standing and has that mean ε, and the sunlight is AM1.5G. The sphere is far smaller than the wavelength, and a value for a range is a mean over photon energy.", "The 4f electrons of Pr are held in the core, so every transition from or to them is missing.", "The lowest plasmon is taken as the first energy at which ε₁ rises through zero with an ε₂ under 2, or under 5 if that zero is sharp. The strongest peak of energy loss can lie far higher. Over 8 eV ε₁ often grazes zero, so the plasmon can be many eV wide, and another zero could have counted. Its energy hasn't been tested against measurement.", "The remaining notes are on the crystal's structure and ground state.", "Pr is calculated as trivalent, with its 4f electrons held in the core, so their moment and levels are left out. Its PAW file is pslibrary's, regenerated with an added f projector that was set by agreement with VASP."], "values": {"unscreened_plasma_energy_of_free_electrons_eV": 3.03, "least_unscreened_plasma_energy_over_polarisations_eV": 2.76, "polarisation_of_plasmon_and_onset": "along b", "lowest_plasmon_eV": 12.27, "interband_onset_eV": null, "reflectance_percent": {"450 nm": 52, "550 nm": 53, "633 nm": 53, "650 nm": 53}, "permittivity_at_633_nm": {"ε1": -1.3, "ε2": 17}, "interband_ε2": {"0.5 eV": 69, "0.75 eV": 42, "1 eV": 33, "1.25 eV": 23, "1.5 eV": 27, "2 eV": 17, "3 eV": 12, "5 eV": 6.6}, "plasmonic_quality_−ε1/ε2_at_633_nm": 0.07, "colour_CIELAB": {"L*": 78, "a*": -1, "b*": 1, "C*": 1}, "sunlight_absorbed_by_an_opaque_piece_percent": 43, "daylight_through_a_10_nm_film_percent": 25, "width_of_hyperbolic_range_eV": 0.0, "absorption_of_a_small_sphere_in_water_um2_per_um3": {"400 to 700 nm": 16, "700 to 1350 nm": 5.5}, "mean_interband_ε2_from_800_to_2500_nm": 35}, "structure": {"cell": {"a": 7.605, "b": 7.089, "c": 5.764}, "sites": [["Pr", "4c", 0.0344, 0.25, 0.1491], ["Pd", "8d", 0.1761, 0.0537, 0.5891], ["Ga", "4c", 0.3794, 0.25, 0.8498]], "relaxed_in": "r²SCAN", "starting_structure": "a calculated one from the Materials Project"}, "ground_state": {"method": "r²SCAN", "program": "our DFT code", "energy_above_hull_meV_per_atom": 0, "magnetic_order_without_4f_moments": "none"}, "notes_on_the_results": {"notes": ["The free electrons' plasma energy is 3.03 eV (2.8 along a, 3.5 along b and 2.8 along c). The plasmon is given for light polarised along b, where the crystal conducts best. That polarisation's ε₁ first rises through zero at 1.82 eV, but with an ε₂ of 13 that is too damped to count as a plasmon. The lowest zero that is sharp, or has little loss, is the plasmon at 12.27 eV.", "For light polarised along b, the ε₂ of the transitions between bands is already over 1 at 0.3 eV, the lowest energy that is looked at, so no onset is given. A clear window, in which it stays under 1 just above the plasmon, is looked for only where the plasmon lies under 5 eV.", "At 633 nm, by axis, ε is −9.3 + 20i along a, 4.1 + 13i along b and 1.4 + 20i along c. Depending on the polarisation, it reflects 64% along a, 41% along b and 52% along c, a contrast of 23 points.", "The absorption of a small sphere of it in water has no strong, clear peak between 0.5 and 5 eV, but rises to 73 μm² per μm³ by 5 eV. The sphere's plasmon needs ε₁ near −3.5 and a small ε₂.", "From 1.00 eV to 1.74 eV, ε₁ is negative for one polarisation and positive for another, and that is the widest of several such stretches. But to count as hyperbolic it has to be larger in size than ε₂ in both, and no such range is 0.05 eV wide. Within that stretch it comes nearest at 1.34 eV, where ε is 7.1 + 30i along a, −7.5 + 19i along b and 8.6 + 22i along c."]}, "run_times": {"this_property": ["Our DFT code, r²SCAN single point with independent-particle optics (16 atoms, 200 k-points, 150 empty bands, k·p interpolation between the k-points): 95 min on 4 vCPUs (AMD EPYC)."]}}